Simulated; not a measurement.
{"formula": "LaSeF", "space_group": "P-6m2", "property": "orbital make-up of the electronic states", "method": {"name": "r²SCAN, with Löwdin's projections of the states", "program": "our DFT code", "known_error": "In our tests on 61 crystals, our DFT code and VASP agreed within 0.05 eV on a centre and 1 point on a share nine times in ten, but another choice of orbitals often changes a share by 10 to 60% of itself, and typically moves a centre by 0.1 eV, or by 0.3 for an early metal's d and 0.7 for a metal's p."}, "notes": ["Our DFT code projects the states on free atoms' orbitals, made orthogonal by Löwdin's method, and our own script averages over energy, so counts and shares are approximate.", "A shell's centre is the mean energy of the middle 80% of its filled states, over all its element's atoms, and its marks are the means around their 10% and 90% points. Its count includes its share of the bonds, so a formally empty shell has one too.", "What a shell has below the lowest energy that is counted, as in the 2s bands of N, O and F, is left out, so its count can be short.", "Energies are from the valence-band top, and states are counted down to −12 eV. A shell may have gaps between its marks, so its centre is a mean and needn't be a level. Weight in a distant band can pull a mark far out, and the centre too.", "The shares of the highest filled and the lowest empty state are means over any states that are degenerate with them. Those within 0.3 eV can differ, since a flatter band nearby can outweigh that state.", "The rest of the states lies in shells that aren't named, such as most elements' outer s, or in no orbital, as between the atoms. Most metals' empty p shells aren't projected on, so their neighbours' counts and shares take in part of that weight.", "The d shell of La is wide enough to take in part of the neighbours' states, so its weight in the filled states can be too high.", "The f shell of La is empty in the free atom, so its count is mixed in from other states, and its weight in the filled states depends much on the projection.", "r²SCAN puts the empty f levels of La too low, so their share of the lowest empty states can be too high.", "These states are calculated without spin–orbit coupling, which would split Se 4p.", "The remaining notes are on the crystal's structure and ground state.", "The gap in r²SCAN is typically 20 to 30% too narrow, by our tests."], "caution": "The crystal's structure or ground state is in some doubt; see the notes after the results.", "structure": {"cell": {"a": 4.199, "c": 4.206}, "sites": [["La", "1a", 0, 0, 0], ["Se", "1d", "1/3", "2/3", 0.5], ["F", "1e", "2/3", "1/3", 0]], "relaxed_in": "r²SCAN", "starting_structure": "a calculated one from the Alexandria database"}, "values": {"filled_shells": {"La 5d": {"electrons_per_atom": 1.4, "centre_eV": -3.25, "lower_mark_eV": -9.2, "upper_mark_eV": -0.9}, "La 4f": {"electrons_per_atom": 0.2, "centre_eV": -2.44, "lower_mark_eV": -6.0, "upper_mark_eV": -0.6}, "Se 4p": {"electrons_per_atom": 4.7, "centre_eV": -1.26, "lower_mark_eV": -2.1, "upper_mark_eV": -0.6}, "F 2p": {"electrons_per_atom": 5.4, "centre_eV": -5.37, "lower_mark_eV": -5.8, "upper_mark_eV": -4.5}}, "shares_within_0.3_eV_of_the_valence_band_top_percent": {"Se 4p": 84, "La 5d": 7, "F 2p": 5, "La 4f": 3, "the rest": 2}, "shares_within_0.3_eV_of_the_conduction_band_bottom_percent": {"La 5d": 73, "La 4f": 17, "Se 4p": 3, "the rest": 7}, "shares_of_the_highest_filled_state_percent": {"Se 4p": 84, "F 2p": 7, "La 5d": 6, "La 4f": 1, "the rest": 2}, "shares_of_the_lowest_empty_state_percent": {"La 5d": 80, "La 4f": 13, "the rest": 7}}, "ground_state": {"method": "r²SCAN", "program": "our DFT code", "energy_above_hull_meV_per_atom": 16, "magnetic_order": "none"}, "notes_on_the_results": {"notes": ["The remaining notes are on the crystal's structure and ground state.", "The crystal lies 16 meV per atom above another structure of this formula, one from the Materials Project in space group P6_3/mmc."]}, "run_times": {"this_property": ["Our DFT code, r²SCAN single point with density of states (3 atoms, 294 k-points, 2,925-point k-mesh for the density of states): 12 s on 4 vCPUs (AMD EPYC)."]}}